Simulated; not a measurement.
{"material": "amorphous Ge₁₆Se₄₉Te₃₅", "family": "infrared chalcogenide glasses", "design": {"base": "Se", "second": "Ge", "second_percent": 16, "third": "Te", "third_percent": 35, "fourth": null, "fourth_percent": 0}, "nominal_atomic_percent": {"Ge": 16.0, "Se": 49.0, "Te": 35.0}, "method": "One cell of this glass, which learned potentials quenched from the melt and DFT then relaxed. One cell's values scatter about the glass's. The melts were cooled under a load, which was chosen to bring six trial glasses near their measured densities. So fast a quench leaves more disorder than a real glass has, and the composition may really crystallise or unmix. VASP then calculated the cells in r²SCAN+rVV10 at one k-point, without spin. A cell counts as relaxed if no force is over 0.15 eV/Å. A learned potential proposes how the ions follow a strain or a field, and directions in which it slides are pinned. That can leave one cell's modulus a fifth too high. The moduli are Voigt's averages, an upper bound. Neighbours are counted within 0.4 Å of the sum of their covalent radii but not across four-membered rings, and their means are over the atoms. The mean bond length averages each kind of bond's median. The formation energy is from the elements' crystals and molecules, whose runs had their own cutoff and k-meshes, with no correction. The electrons' responses are plain r²SCAN's. The spectrum is of independent electrons on a finer mesh, with the empty bands raised by HSE06's shift. Tauc's line is fitted where α is 100,000 to 400,000 per cm. The index is at 1550 nm, from that spectrum alone. The index leaves out the defects' absorption, below the Tauc gap or under 0.25 eV in r²SCAN. A nearly gapless cell's index can be a fifth from the others'.", "check_against_measurements": {"summary": "Against measurements on chalcogenide films and glasses, this method's mean error, and its root-mean-square error in a change, were: density 3% low and 4% (32 cases, and 1 with no value); Young's modulus 14% low and 20% (32 cases); index 7% high and 11% (18 cases); dielectric constant κ 4% high and 24% (8 cases, and 2 with no value); Tauc gap 22% low and 29% (27 cases). Over amorphous materials of all sorts, they were 1% high and 2% for 50 bond lengths, and 1% high and 13% for 53 coordination numbers. Between like materials the Tauc gap did no better than predicting no change. There were too few cases to judge dielectric constant κ. No formation energy or thermal conductivity was compared.", "properties": {"density": {"bar": "met", "least_change_taken_as_resolved": "10%"}, "Young's modulus": {"bar": "missed, with an error in a change of 20%, against a bar of 13% and 44% for predicting no change", "least_change_taken_as_resolved": "22%"}, "refractive index": {"bar": "missed, with an error in a change of 11%, against a bar of 3.5% and 22% for predicting no change", "least_change_taken_as_resolved": "13%"}, "mean bond length": {"bar": "missed, with an error in a change of 2.7% among films, against a bar of 2% and 22% for predicting no change", "least_change_taken_as_resolved": "4%"}, "mean coordination number": {"bar": "missed, with an error in a change of 13% (15% among films), against a bar of 10% and 69% for predicting no change", "least_change_taken_as_resolved": "17%"}}, "failed": {"Tauc gap, between like materials": "an error in a change of 29%, against a bar of 9% and 24% for predicting no change"}}, "atoms_in_the_cell": {"Ge": 16, "Se": 49, "Te": 35}, "density_g_per_cm3": 4.847, "youngs_modulus_gpa": 18.45, "mean_coordination": 2.5, "mean_bond_length_angstrom": 2.562, "formation_energy_ev_per_atom": -0.044, "bulk_modulus_gpa": 14.259, "shear_modulus_gpa": 7.183, "failures": [], "structure_from_the_learned_potential": {"cubic_cell_side_angstrom": 14.853, "positions_angstrom": {"Ge": [[12.885, 14.274, 6.016], [2.353, 8.82, 11.353], [6.425, 7.702, 0.882], [3.002, 2.321, 14.575], [9.412, 12.968, 6.323], [0.854, 0.066, 8.358], [4.176, 9.107, 3.309], [11.759, 8.148, 10.188], [3.162, 9.403, 14.823], [8.043, 1.579, 11.373], [1.695, 10.141, 5.827], [10.273, 6.371, 6.067], [14.6, 8.827, 7.812], [7.484, 0.64, 14.271], [3.974, 12.423, 4.439], [2.292, 11.676, 12.143]], "Se": [[5.622, 7.248, 3.08], [4.842, 1.751, 1.106], [1.4, 0.667, 0.254], [5.529, 9.662, 14.713], [2.428, 7.225, 9.549], [1.443, 10.456, 8.166], [4.426, 14.655, 3.98], [11.633, 5.9, 9.463], [12.926, 8.195, 12.188], [3.774, 8.992, 5.647], [2.224, 8.684, 2.038], [14.253, 13.173, 7.637], [8.663, 11.024, 7.529], [6.229, 1.189, 9.857], [9.558, 9.086, 10.41], [2.239, 13.986, 11.647], [0.488, 10.313, 11.363], [9.355, 14.716, 7.946], [2.446, 7.649, 13.403], [11.227, 13.099, 14.451], [11.577, 12.315, 5.621], [10.303, 8.504, 4.943], [2.334, 11.613, 14.512], [4.096, 10.429, 11.182], [2.23, 4.431, 0.441], [8.759, 3.087, 5.755], [12.294, 14.481, 11.058], [8.503, 14.354, 12.48], [14.714, 8.686, 5.432], [13.664, 8.052, 0.619], [7.199, 2.776, 13.256], [0.166, 6.826, 9.071], [1.617, 12.082, 4.509], [6.216, 5.838, 14.319], [8.664, 8.177, 1.422], [3.444, 2.175, 12.244], [4.912, 12.112, 6.595], [5.519, 8.206, 8.518], [12.452, 5.439, 6.208], [14.831, 5.897, 3.051], [2.778, 13.865, 9.365], [8.669, 0.522, 1.47], [5.321, 14.622, 14.792], [12.357, 9.449, 8.246], [11.685, 1.199, 6.989], [8.77, 5.161, 4.642], [14.037, 0.12, 4.079], [5.089, 11.216, 2.74], [8.109, 13.384, 4.377]], "Te": [[8.072, 9.552, 5.551], [10.04, 2.708, 10.26], [1.832, 5.66, 4.747], [2.895, 4.555, 11.47], [13.462, 13.668, 13.201], [1.748, 1.392, 6.341], [11.938, 5.597, 12.632], [12.892, 4.353, 3.891], [2.09, 3.204, 8.524], [5.685, 14.563, 6.361], [8.372, 12.177, 0.529], [5.415, 4.071, 7.217], [14.814, 1.966, 9.88], [9.501, 2.936, 1.895], [7.037, 13.779, 9.021], [5.637, 4.65, 10.361], [5.526, 3.336, 4.466], [6.287, 7.252, 10.78], [9.201, 8.433, 13.792], [10.253, 11.217, 11.666], [6.6, 6.664, 6.773], [14.314, 1.691, 13.65], [12.167, 2.392, 0.979], [12.22, 12.226, 9.83], [10.695, 1.922, 4.489], [12.581, 14.003, 2.005], [13.641, 11.383, 2.299], [11.27, 2.636, 12.901], [2.881, 3.306, 3.725], [9.609, 11.826, 2.86], [9.154, 6.225, 8.414], [12.344, 10.335, 0.084], [0.454, 4.587, 13.469], [12.146, 6.061, 0.612], [8.733, 5.737, 13.363]]}}, "structure_relaxed_by_dft": {"cubic_cell_side_angstrom": 14.818, "positions_angstrom": {"Ge": [[12.824, 14.255, 6.047], [2.374, 8.939, 11.088], [6.467, 7.716, 0.673], [3.196, 2.427, 14.733], [9.313, 12.846, 6.389], [0.96, 0.28, 8.227], [4.172, 8.967, 3.118], [11.807, 8.142, 10.223], [3.198, 9.497, 14.6], [8.101, 1.5, 11.364], [1.629, 9.84, 5.556], [10.279, 6.259, 6.127], [14.527, 8.746, 7.74], [7.417, 0.544, 14.212], [3.823, 12.22, 4.389], [2.288, 11.811, 11.893]], "Se": [[5.527, 7.064, 2.76], [5.031, 1.738, 1.243], [1.542, 0.849, 0.503], [5.573, 9.703, 14.5], [2.451, 7.23, 9.39], [1.457, 10.349, 7.861], [4.048, 14.505, 4.007], [11.705, 5.905, 9.448], [13.103, 8.131, 12.171], [3.713, 8.694, 5.431], [2.233, 8.648, 1.79], [14.417, 13.284, 7.574], [8.582, 10.814, 7.435], [6.272, 1.218, 9.809], [9.628, 9.112, 10.459], [2.234, 14.148, 11.487], [0.505, 10.436, 11.085], [9.159, 14.591, 7.999], [2.368, 7.808, 13.169], [11.487, 12.988, 14.281], [11.555, 12.246, 5.754], [10.471, 8.355, 4.949], [2.386, 11.719, 14.286], [4.107, 10.585, 10.947], [2.686, 4.624, 0.597], [8.562, 3.035, 5.833], [12.281, 14.628, 11.061], [8.462, 14.194, 12.44], [14.575, 8.372, 5.349], [13.893, 7.99, 0.664], [7.226, 2.695, 13.253], [0.146, 6.832, 9.112], [1.51, 11.703, 4.145], [6.293, 5.986, 13.853], [8.688, 8.116, 1.302], [3.498, 2.224, 12.372], [4.676, 11.963, 6.581], [5.439, 8.288, 8.481], [12.405, 5.214, 6.264], [14.622, 5.476, 2.873], [2.999, 14.314, 9.245], [8.54, 0.501, 1.489], [5.248, 14.554, 0.011], [12.357, 9.508, 8.31], [11.546, 1.144, 7.037], [8.684, 5.102, 4.722], [13.883, 0.086, 4.074], [5.14, 11.098, 2.745], [8.016, 13.28, 4.452]], "Te": [[8.217, 9.452, 5.322], [10.103, 2.638, 10.292], [1.526, 5.51, 4.719], [2.943, 4.601, 11.68], [13.676, 13.834, 13.115], [0.941, 2.32, 6.497], [12.14, 5.5, 12.779], [12.618, 4.08, 3.935], [2.129, 3.567, 8.962], [5.194, 14.53, 6.467], [8.705, 12.011, 0.573], [5.26, 4.226, 7.432], [14.685, 2.105, 9.767], [9.355, 2.881, 1.926], [6.816, 13.698, 9.007], [5.679, 4.802, 10.456], [5.224, 2.994, 4.823], [6.032, 7.485, 10.893], [9.323, 8.411, 13.639], [10.478, 11.204, 11.72], [6.601, 6.717, 6.828], [14.413, 1.869, 13.863], [12.049, 2.313, 1.093], [12.273, 12.362, 9.841], [10.463, 1.792, 4.544], [12.733, 13.679, 1.849], [13.057, 10.946, 2.383], [11.261, 2.588, 13.074], [2.531, 2.938, 4.113], [9.918, 12.26, 2.933], [9.219, 6.233, 8.49], [12.676, 10.096, 14.522], [0.592, 4.769, 13.899], [12.128, 6.19, 0.707], [8.87, 5.741, 13.208]]}}, "run_times": ["melt and quench on a learned NEP in LAMMPS, and an anneal on PET-MAD-S 1.6, 6 runs (100 atoms): 772 to 1,375 s each on 4 vCPUs (AMD EPYC, Intel Xeon).", "r²SCAN+rVV10 relaxation in VASP, 6 runs (100 atoms): 992 to 2,312 s each on 16 vCPUs (AMD EPYC, Intel Xeon).", "r²SCAN response to a field in VASP, with no result, 2 runs: 110 to 9,556 s each on 16 vCPUs (AMD EPYC, Intel Xeon).", "r²SCAN+rVV10 elastic constants in VASP, 5 runs (100 atoms): 1,114 to 1,611 s each on 16 vCPUs (AMD EPYC, Intel Xeon).", "HSE06 levels in VASP, 4 runs (100 atoms): 211 to 481 s each on 16 vCPUs (AMD EPYC).", "r²SCAN optical spectrum in VASP, 4 runs (100 atoms): 495 to 1,074 s each on 16 vCPUs (AMD EPYC, Intel Xeon).", "r²SCAN+rVV10 elastic constants in VASP, with no result: 1,472 s on 16 vCPUs (AMD EPYC).", "r²SCAN response to a field in VASP, 2 runs (100 atoms): 1,276 to 1,335 s each on 16 vCPUs (Intel Xeon).", "r²SCAN+rVV10 force constants in VASP, 2 runs (100 atoms): 476 to 770 s each on 16 vCPUs (AMD EPYC)."]}